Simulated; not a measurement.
{"formula": "InCrSbO6", "space_group": "P4_2nm", "property": "dielectric response", "method": {"name": "r²SCAN+U (U = 1 eV on Cr) finite displacements for the vibrations and the Born charges, by forces and Berry phases, and HSE06 perturbation theory for the electronic permittivity, at 0 K, in its magnetic order", "program": "dft", "known_error": "In our tests of this method on magnetic insulators in which HSE06 gave a value, most of them with a U, the electronic permittivity was typically 5% from the measured one (12 crystals, whose mean errors reached 10%), and the static one typically 7% (15, many measured at room temperature, whose mean errors reached 21%)."}, "notes": ["Perturbation theory here doesn't take r²SCAN with spin, so the electronic permittivity is HSE06's, on the same structure.", "The indices and the reflectance, at normal incidence, hold well below the gap and above the vibrations, and the polarisability is by Clausius and Mossotti's relation. A single permittivity is a mean over directions, and the single index and the reflectance follow from the mean electronic permittivity. The principal indices are listed lowest first, and the birefringence is their spread.", "Tensors have x along a and y in the plane of a and b, and a Born tensor is that of the atom at its site's listed position, with a row for each direction of the field. An element's sites are numbered in the structure's order.", "The listed frequencies are harmonic, at Γ and transverse, with each degenerate set given once. Stability away from Γ wasn't calculated.", "The static permittivity is for a cell that keeps its shape, so it leaves out any part from a piezoelectric strain.", "The values leave out spin–orbit coupling.", "The remaining notes are on the crystal's structure and ground state.", "r²SCAN+U can choose the wrong magnetic order, or give one to a crystal that really has none."], "caution": "Some of these results are doubtful; see the notes after them.", "values": {"static_permittivity": 24.1, "electronic_permittivity": 5.25, "ionic_permittivity": 18.8, "refractive_index": 2.29, "principal_refractive_indices": [2.281, 2.281, 2.309], "birefringence": 0.027, "reflectance_below_the_gap": 0.154, "electronic_polarisability_Å3_per_formula_unit": 14.2, "static_permittivity_tensor": [[28.8, 0, 0], [0, 28.8, 0], [0, 0, 14.6]], "electronic_permittivity_tensor": [[5.2, 0, 0], [0, 5.2, 0], [0, 0, 5.33]], "born_charges_e": [{"site": "In", "mean": 3.67, "tensor": [[3.62, -0.01, 0], [-0.01, 3.62, 0], [0, 0, 3.77]]}, {"site": "Cr", "mean": 5.34, "tensor": [[5.35, -1.24, 0], [-1.24, 5.35, 0], [0, 0, 5.3]]}, {"site": "Sb", "mean": 5.9, "tensor": [[5.95, 0.02, 0], [0.02, 5.95, 0], [0, 0, 5.81]]}, {"site": "O1", "mean": -2.25, "tensor": [[-1.83, -0.44, -0.23], [-0.44, -1.83, -0.23], [-0.46, -0.46, -3.07]]}, {"site": "O2", "mean": -2.56, "tensor": [[-2.54, -1.0, 0.74], [-1.0, -2.54, 0.74], [0.56, 0.56, -2.61]]}, {"site": "O3", "mean": -2.65, "tensor": [[-3.09, -1.78, -0.28], [-1.78, -3.09, -0.28], [-0.21, -0.21, -1.76]]}], "infrared_active_frequencies_cm-1": [86, 136, 182, 214, 249, 254, 297, 304, 344, 357, 359, 430, 467, 476, 510, 544, 559, 586, 588, 628, 725, 754], "permittivity_that_each_adds": [0.0, 1.27, 4.43, 4.1, 0.04, 0.8, 2.41, 0.0, 0.58, 0.19, 0.13, 2.86, 0.84, 0.03, 0.14, 0.03, 0.02, 0.17, 0.0, 0.77, 0.01, 0.0], "other_optical_frequencies_cm-1": [121, 155, 201, 232, 244, 310, 312, 398, 412, 526, 566, 610, 651, 708, 774], "highest_polar_longitudinal_frequency_cm-1": 785}, "structure": {"cell": {"a": 4.653, "c": 9.362}, "sites": [["In", "2a", 0, 0, 0], ["Cr", "2a", 0, 0, 0.3316], ["Sb", "2a", 0, 0, 0.6652], ["O", "4c", 0.1813, 0.1813, 0.4949], ["O", "4c", 0.2006, 0.2006, 0.179], ["O", "4c", 0.2103, 0.2103, 0.8221]], "relaxed_in": "r²SCAN+U (U = 1 eV on Cr)", "starting_structure": "a calculated one from the Alexandria database"}, "ground_state": {"method": "r²SCAN+U", "program": "dft", "energy_above_hull_meV_per_atom": 69, "magnetic_order": "ferromagnetic"}, "notes_on_the_results": {"notes": ["Of the 18.8 that the ions add to the mean permittivity, 4.43 comes from the vibration at 182 cm⁻¹ (kinetic energy 46% O and 46% In), 4.10 from that at 214 cm⁻¹ (52% O, 32% Sb and 15% In) and 2.86 from that at 430 cm⁻¹ (67% O and 27% Cr). The lowest vibration that adds 0.1 or more is at 136 cm⁻¹ (39% Sb, 28% Cr, 21% In and 12% O), and adds 1.27. The polar vibrations' mean frequency, weighted by what each adds and taken over inverse squares, is 228 cm⁻¹.", "The lowest optical vibration's kinetic energy is 61% In and 32% Sb, and the highest one's 100% O.", "Where the gap without exact exchange is narrow or closed, as it is here, HSE06's electronic permittivity can be far off.", "For comparison, the crystal was relaxed again and calculated wholly in PBEsol, with a U of 2.8 eV on Cr. Its volume there is 0.3% larger. Its gap on the k-mesh is then 0.49 eV. That gives a mean electronic permittivity of 7.58 and a static one of 26.6, with the lowest vibration at 85 cm⁻¹. That relaxation, and any run in PBEsol with phonons or Berry phases, count in this record's times, but not in its values.", "The remaining notes are on the crystal's structure and ground state.", "In our tests on oxides of tetravalent or pentavalent Cr, so narrow a gap in r²SCAN with a U was typically a quarter of HSE06's. So it may be several times too narrow, though the only one that we could set against measurement was too wide."]}, "run_times": {"this_property": ["r²SCAN+U finite-difference Γ-point phonons with their ground state (18 atoms, 192 k-points, spin-polarised): 7.6 min on 16 vCPUs (AMD EPYC).", "r²SCAN+U single point with Berry-phase polarisation, 22 runs (18 atoms, 256 k-points, spin-polarised): 21 to 67 s each on 16 vCPUs, summing to 15 min.", "HSE06 single point (18 atoms, 75 k-points, spin-polarised): 3.2 min on 16 vCPUs (AMD EPYC).", "HSE06 DFPT permittivity and Born charges with their ground state (18 atoms, 75 k-points, further k-points of its own for the field's response, spin-polarised): 4.8 min on 32 vCPUs (AMD EPYC).", "PBEsol+U single point, 8 runs (18 atoms, spin-polarised): from 10 s (32 k-points, light settings) to 49 s (75 k-points) on 4 vCPUs, summing to 3.5 min.", "PBEsol+U search for the lowest filling of the orbitals, 2 runs (18 atoms, 16 k-points, spin-polarised, light settings): 10 to 56 s each on 4 vCPUs (Intel Xeon).", "PBEsol+U relaxation (18 atoms, 100 k-points, spin-polarised, 5 steps): 16 s on 16 vCPUs (AMD EPYC).", "PBEsol+U single point with band energies (18 atoms, 192 k-points, bands at 66 k-points, spin-polarised): 17 s on 16 vCPUs (AMD EPYC).", "PBEsol+U single point with band energies, 2 runs (18 atoms, 192 k-points, bands at 6 k-points, spin-polarised): 34 s each on 4 vCPUs (AMD EPYC).", "PBEsol+U DFPT Γ-point phonons, permittivity and Born charges with their ground state (18 atoms, 192 k-points, further k-points of its own for the field's response, spin-polarised): 3.2 min on 16 vCPUs (AMD EPYC).", "Together these used 11 vCPU-hours."]}}